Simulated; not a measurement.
{"formula": "La12MgAl3", "space_group": "P4/mmm", "property": "orbital make-up of the electronic states", "method": {"name": "r²SCAN, with Löwdin's projections of the states", "program": "our DFT code", "known_error": "In our tests on 61 crystals, our DFT code and VASP agreed within 0.05 eV on a centre and 1 point on a share nine times in ten, but another choice of orbitals often changes a share by 10 to 60% of itself, and typically moves a centre by 0.1 eV, or by 0.3 for an early metal's d and 0.7 for a metal's p."}, "notes": ["Our DFT code projects the states on free atoms' orbitals, made orthogonal by Löwdin's method, and our own script averages over energy, so counts and shares are approximate.", "A shell's centre is the mean energy of the middle 80% of its filled states, over all its element's atoms, and its marks are the means around their 10% and 90% points. Its count includes its share of the bonds, so a formally empty shell has one too.", "Energies are from the Fermi level, and states are counted down to −12 eV, or −17 for La 5d and Al 3p. A shell may have gaps between its marks, so its centre is a mean and needn't be a level. Weight in a distant band can pull a mark far out, and the centre too.", "Densities of states are of both spins, and are converged to about 5%, except beside narrow peaks and in dips. Those at the Fermi level are averaged over about 0.1 eV, so beside a steep edge they take in its tail.", "The rest of the states lies in shells that aren't named, such as most elements' outer s, or in no orbital, as between the atoms. Most metals' empty p shells aren't projected on, so their neighbours' counts and shares take in part of that weight.", "The d shell of La is wide enough to take in part of the neighbours' states, so its weight in the filled states and at the Fermi level can be too high.", "The f shell of La is empty in the free atom, so its count is mixed in from other states, and its weight in the filled states and at the Fermi level depends much on the projection."], "values": {"filled_shells": {"La 5d": {"electrons_per_atom": 2.4, "centre_eV": -1.03, "lower_mark_eV": -3.0, "upper_mark_eV": -0.2}, "La 4f": {"electrons_per_atom": 0.1, "centre_eV": -0.74, "lower_mark_eV": -2.0, "upper_mark_eV": -0.1}, "Al 3p": {"electrons_per_atom": 2.1, "centre_eV": -1.2, "lower_mark_eV": -2.0, "upper_mark_eV": -0.4}}, "states_at_the_fermi_level_per_eV_per_atom": 1.3, "mean_states_per_eV_per_atom_in_ranges_from_the_fermi_level": {"−1.5 to 0 eV": 1.29, "−0.3 to 0 eV": 1.08, "0 to 0.3 eV": 1.37, "0 to 1.5 eV": 1.44}, "shares_at_the_fermi_level_percent": {"La 5d": 75, "Al 3p": 9, "La 4f": 8, "the rest": 8}, "states_at_the_fermi_level_per_eV_per_atom_of_its_element": {"La 5d": 1.3, "La 4f": 0.13, "Al 3p": 0.64}}, "structure": {"cell": {"a": 5.03, "c": 20.042}, "sites": [["La", "1a", 0, 0, 0], ["La", "1b", 0, 0, 0.5], ["La", "2g", 0, 0, 0.2522], ["La", "4i", 0, 0.5, 0.1312], ["La", "4i", 0, 0.5, 0.3766], ["Mg", "1c", 0.5, 0.5, 0], ["Al", "1d", 0.5, 0.5, 0.5], ["Al", "2h", 0.5, 0.5, 0.2522]], "relaxed_in": "r²SCAN", "starting_structure": "a calculated one from the Alexandria database"}, "ground_state": {"method": "r²SCAN", "program": "our DFT code", "energy_above_hull_meV_per_atom": 40, "magnetic_order": "none"}, "notes_on_the_results": {"notes": ["Within 1.5 eV of the Fermi level the density of states, per eV and atom and averaged over about 0.1 eV, is highest (2.20) at +1.20 eV. Within 1.5 eV of the Fermi level it is lowest (1.00) at the lower end of that range."]}, "run_times": {"this_property": ["Our DFT code, r²SCAN single point with density of states (16 atoms, 147 k-points, 676-point k-mesh for the density of states, spin-polarised): 3.1 min on 16 vCPUs (AMD EPYC)."]}}